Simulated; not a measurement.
{"formula": "CsRbPtTe2", "space_group": "Imm2", "property": "electric field gradients and quadrupole couplings", "method": {"name": "r²SCAN+rVV10", "program": "dft", "known_error": "In our tests on 74 crystals, 83 quadrupole couplings of various elements lay typically 10% from the measured ones, and within 25% four times in five, though small ones can be far off."}, "notes": ["The gradients are for atoms at rest. Vzz is the tensor's principal value of largest size. A coupling is the size of eQVzz/h, for the isotope's tabulated quadrupole moment Q (Stone, IAEA, INDC(NDS)-0833, 2021).", "Spin–orbit coupling is left out, which can move the gradients at and beside Pt and Te. In our tests it moved some heavy elements' by next to nothing, and Bi's in Bi₂Se₃ by over half.", "The remaining notes are on the crystal's structure and ground state.", "Without spin–orbit coupling, a narrow gap in r²SCAN+rVV10 of a compound of Sb, Te, Hg or Tl can be too wide as well as too narrow."], "caution": "Some of these results are doubtful; see the notes after them.", "values": {"sites": {"Cs": {"Vzz_1e21_V_per_m2": 7.55, "asymmetry": 0.56, "isotope": "133Cs", "quadrupole_coupling_size_MHz": 0.626, "highest_NQR_line_MHz": 0.13}, "Rb": {"Vzz_1e21_V_per_m2": 3.48, "asymmetry": 0.79, "Vzz_axis": "along a", "isotope": "87Rb", "quadrupole_coupling_size_MHz": 11.2, "highest_NQR_line_MHz": 6.17}, "Pt": {"Vzz_1e21_V_per_m2": null}, "Te": {"Vzz_1e21_V_per_m2": -33.7, "asymmetry": 0.31}}}, "structure": {"cell": {"a": 4.017, "b": 8.224, "c": 10.917}, "sites": [["Cs", "2a", 0, 0, 0], ["Rb", "2a", 0, 0, 0.4021], ["Pt", "2b", 0, 0.5, 0.1982], ["Te", "4d", 0, 0.2112, 0.698]], "relaxed_in": "r²SCAN+rVV10", "starting_structure": "a calculated one from the Open Quantum Materials Database"}, "ground_state": {"method": "r²SCAN+rVV10", "program": "dft", "energy_above_hull_meV_per_atom": 7, "magnetic_order": "none"}, "notes_on_the_results": {"notes": ["In 10²¹ V/m², Vzz comes out as +8.58 (asymmetry 0.85) at Pt. That isn't given as a value, since it's what is left of large parts that cancel, on which our codes have disagreed.", "Where the asymmetry is near 1, Vzz's sign and axis say little."]}, "run_times": {"this_property": ["r²SCAN+rVV10 single point with electric field gradients (5 atoms, 288 k-points): 16 s on 4 vCPUs (AMD EPYC)."]}}